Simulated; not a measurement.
{"formula": "Mg2Si2As3P", "space_group": "C2", "property": "point defect", "of": {"defect": "As vacancy", "site": ["As", "2a", 0, 0.7034, 0]}, "method": {"name": "r²SCAN supercell at one k-point, searched from several starting structures in PBEsol, corrected for its size, and set against HSE06's band edges", "program": "VASP 6.6.1, with our DFT code for the band edges and the permittivity, and pydefect 0.10.1 for the correction", "known_error": "Seven anion vacancies' levels were 0.6 eV from measured ones on average; formation energies were 0.5 eV off for Schottky and Frenkel pairs, nearly all in halides, and a like calculation of neutral oxygen vacancies was 0.8 eV off."}, "notes": ["The remaining notes are on the crystal's structure and ground state.", "The gap in r²SCAN is typically 20 to 30% too narrow, by our tests."], "caution": "Some of these results are doubtful; see the notes after them.", "structure": {"cell": {"a": 12.021, "b": 5.885, "c": 5.848, "beta": 118.53}, "sites": [["Mg", "4c", 0.1212, 0, 0.8647], ["Si", "4c", 0.123, 0.4879, 0.3784], ["As", "2a", 0, 0.7034, 0], ["As", "4c", 0.2501, 0.7409, 0.7149], ["P", "2b", 0, 0.2853, 0.5]], "relaxed_in": "r²SCAN", "starting_structure": "a calculated one from the Open Quantum Materials Database"}, "values": {"host_band_gap_eV": 1.84, "stable_charges": [3, 2, 1, 0, -1], "transition_levels": [{"charges": "+3/+2", "above_valence_band_eV": 0.16, "below_conduction_band_eV": 1.67}, {"charges": "+2/+1", "above_valence_band_eV": 0.21, "below_conduction_band_eV": 1.62}, {"charges": "+1/0", "above_valence_band_eV": 0.71, "below_conduction_band_eV": 1.13}, {"charges": "0/-1", "above_valence_band_eV": 0.99, "below_conduction_band_eV": 0.85}], "formation_energy_with_fermi_level_at_valence_band_top_eV": {"+3": 1.76, "+2": 1.93, "+1": 2.14, "0": 2.85, "-1": 3.84}, "formation_energy_with_fermi_level_in_mid_gap_eV": 2.85, "growth_for_these_energies": {"favours_the_defect": "most", "chemical_potentials_from_elements_at_0_K_eV": {"As": -0.27}, "in_equilibrium_with": ["elemental Si", "solid MgSiAs₂ from the Materials Project", "solid Mg₃As₂ from the Materials Project"]}, "opposite_growth": {"chemical_potentials_from_elements_at_0_K_eV": {"As": -0.04}, "in_equilibrium_with": ["solid MgSiAs₂ from the Materials Project", "solid MgAs₄ from the Materials Project", "solid SiAs₂ from the Materials Project"], "adds_to_formation_energy_eV": 0.23}, "unpaired_electrons": {"+3": 0, "+2": 1, "+1": 0, "0": 1, "-1": 0}, "capture_of_a_carrier": {"charge_before": -1, "captures": "hole", "zero_phonon_line_eV": 0.99, "relaxation_energy_eV": 0.28, "mean_phonon_energy_meV": 25, "huang_rhys_factor": 11.3, "classical_barrier_to_nonradiative_capture_eV": 0.44, "emission_peak_if_radiative_eV": 0.71, "emission_width_at_300_K_eV": 0.3}}, "ground_state": {"method": "r²SCAN", "program": "our DFT code", "energy_above_hull_meV_per_atom": 2, "magnetic_order": "none"}, "notes_on_the_results": {"notes": ["Charges from +3 to −1 were calculated, in a supercell of 48 atoms whose images lie 10.7 Å apart. There, at one mean-value k-point, away from Γ, VASP relaxed 14 defect structures with PBEsol, and then, with r²SCAN, the best at each charge that the defect held. A relaxation stops, often at its first step in the second functional, once it is predicted to gain under 4 meV more in the first or 8 meV in the second, and that gain is counted. One that runs out of steps may have up to 50 meV left. The size correction (after Kumagai and Oba) uses a static permittivity of 10.6 to 10.9 by axis. Of two sites it is on the one that is lowest at a charge of +3, by 0.07 eV in PBEsol. Its other charges were started only there, and on another site its levels may differ.", "Aligned by the mean electrostatic potential, HSE06's valence-band top lies 0.24 eV below r²SCAN's, and its conduction-band bottom 0.07 eV above r²SCAN's, whose gap is 1.52 eV with the supercell's settings. Unless it is said below, a deep level stays put while those edges move, so its depth changes by that edge's shift.", "At a charge of +3, its 2 nearest Si (at first 2.36 Å away) move about 0.6 Å outwards, and its 2 nearest Mg (at first 2.63 Å away) move about 0.35 Å outwards. At a charge of +2, with one unpaired electron and 50% of the atoms' spin on one Si, its 2 nearest Si (at first 2.36 Å away) move by 0.1 to 0.6 Å outwards, and its 2 nearest Mg (at first 2.63 Å away) move about 0.25 Å outwards. At a charge of +1, its 2 nearest Si (at first 2.36 Å away) move about 0.25 Å inwards, and its 2 nearest Mg (at first 2.63 Å away) move about 0.25 Å outwards. At a charge of 0, with one unpaired electron and 50% of the atoms' spin on two Si, its 2 nearest Si (at first 2.36 Å away) move about 0.1 Å inwards, and its 2 nearest Mg (at first 2.63 Å away) move about 0.25 Å inwards. At a charge of −1, its 2 nearest Si (at first 2.36 Å away) move about 0.15 Å inwards, and its 2 nearest Mg (at first 2.63 Å away) move about 0.45 Å inwards.", "These energies put the crystal 2 meV per atom above its competing phases of other formulas, which is within the functional's error, so it is taken as level with them, which narrows the chemical potentials' range or fixes them.", "At a charge of −1 the defect can capture a hole from the valence-band top, which frees 0.99 eV. The atoms then move, by 3.4 amu^½ Å in mass-weighted distance, and give 0.28 eV to phonons, so the emission peaks at 0.71 eV. Of that relaxation, 0.04 eV is the correction for the cell's size, mostly for the ions' polarisation beyond it. The motion and its forces are only those within the cell. By the forces that set off that motion, the phonons' mean energy is 25 meV, and so the Huang–Rhys factor is 11. That makes the band 0.20 eV wide at half its height in the cold, and 0.30 eV at 300 K. The two states' parabolas cross 0.44 eV up, which is the classical barrier to capture without light. Any error in HSE06's gap passes into these energies. Stiff modes rule the phonons' mean energy, so the Huang–Rhys factor is a lower bound. In our tests in GaN, this method's emission peaks were 0.15 to 0.9 eV too low.", "That near the valence-band top, and at so high a charge, (+3/+2) and (+2/+1) may not lie in the gap at all, given the error of the correction for the cell's size.", "The level (+3/+2) lies inside r²SCAN's own valence band, and would leave the gap if it moved with that edge to HSE06's. The level (+2/+1) lies inside r²SCAN's own valence band, and would leave the gap if it moved with that edge to HSE06's. The charge +2 is stable by only 0.03 eV, which is within this method's error, so it may not be stable at all."]}, "run_times": {"this_property": ["Our DFT code, r²SCAN single point (8 atoms, 60 k-points): 12 s on 4 vCPUs (Intel Xeon Platinum 8259CL).", "Our DFT code, HSE06 single point with band energies (8 atoms, 60 k-points, bands at 4 k-points): 65 s on 16 vCPUs (AMD EPYC).", "Our DFT code, r²SCAN single point with band energies (8 atoms, 5×5×5 k-mesh, bands at 4 k-points): 11 s on 4 vCPUs (AMD EPYC).", "Our DFT code, r²SCAN DFPT Γ-point phonons, permittivity and Born charges with their ground state (8 atoms, 75 k-points, further k-points of its own for the field's response): 75 s on 4 vCPUs (Intel Xeon 6975P-C).", "pydefect, finite-size charge corrections, 16 runs: 2 to 3 s each on 4 vCPUs (AMD EPYC), summing to 45 s.", "Its runs, timed or not, include those on the perfect crystal, and any on an element, but not those behind its hull of competing phases."]}}